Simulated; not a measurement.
{"formula": "Y2O3", "space_group": "Ia-3", "property": "the elastic constants, and the bulk, shear and Young's moduli", "method": {"name": "small strains, starting from the crystal as relaxed in rVV10", "program": "VASP 6.6.1", "run_in": "rVV10", "as_run": ["VASP strained the relaxed crystal, in rVV10."], "in_general": "The cell is strained slightly along each independent direction, its atoms are relaxed, and the elastic constants are read from the stresses, in the ground state's own method and magnetic order. The moduli are Hill's means for a dense polycrystal at 0 K. They say how a perfect crystal gives at first, and nothing of when it yields or breaks. Our DFT code, VASP or ABINIT gives the forces and stresses, and our own scripts fit the constants to them. Outside our DFT code they also relax the atoms, and they correct VASP's stress for its cutoff."}, "notes": ["VASP strained the relaxed crystal, in rVV10."], "structure": {"cell": {"a": 10.694}, "sites": [["Y", "8a", 0, 0, 0], ["Y", "24d", 0.2816, 0, 0.25], ["O", "48e", 0.0983, 0.1412, 0.6296]], "relaxed_in": "rVV10", "starting_structure": "a measured one from the Crystallography Open Database"}, "values": {"bulk_modulus_in_GPa": 140, "shear_modulus_in_GPa": 63, "Young's_modulus_in_GPa": 165}, "notes_on_the_results": {"notes": ["Elastic constants in GPa (atoms relaxed under strains of about 1%): C₁₁ = 209, C₁₂ = 106, C₄₄ = 73.4.", "A polycrystal, by Hill's mean: bulk modulus 140 GPa, shear modulus 63.5 GPa, Young's modulus 165 GPa, Poisson's ratio 0.30."]}, "run_times": {"this_calculation": ["The learned potential PET-OMat, finite-difference Hessian to precondition DFT's relaxation, 3 runs (40 atoms): 9 to 16 s each on 4 vCPUs (Intel Xeon), summing to 38 s.", "VASP, rVV10 relaxation in a fixed cell for the elastic constants, 3 runs (40 atoms, 32 k-points): from 10 min (3 steps) to 43 min (7 steps) on 32 vCPUs, summing to 87 min.", "Together these used 47 vCPU-hours."]}}